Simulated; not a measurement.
{"formula": "Y2Pd2Ag3", "space_group": "C2/m", "property": "electric field gradients and quadrupole couplings", "method": {"name": "r²SCAN", "program": "our DFT code", "known_error": "In our tests on 74 crystals, 83 quadrupole couplings of various elements lay typically 10% from the measured ones, and within 25% four times in five, though small ones can be far off."}, "notes": ["The gradients are for atoms at rest. Vzz is the tensor's principal value of largest size. A coupling is the size of eQVzz/h, for the isotope's tabulated quadrupole moment Q (Stone, IAEA, INDC(NDS)-0833, 2021). A site's number counts its element's sites in the structure's order.", "The gradient at Pd is what is left of large parts that cancel. In our repeats of gradients over 0.3 × 10²¹ V/m² that passed our other checks, our DFT code's and VASP's sizes differed by over a quarter at 3 of 36 sites of Pd and 12 of 55 of Pt."], "caution": "Some of these results are doubtful; see the notes after them.", "values": {"sites": {"Y": {"Vzz_1e21_V_per_m2": 3.95, "asymmetry": 0.28}, "Pd": {"Vzz_1e21_V_per_m2": 12.7, "asymmetry": 0.77, "Vzz_axis": "at 73° to its shortest bond (to Pd)", "isotope": "105Pd", "quadrupole_coupling_size_MHz": 203, "highest_NQR_line_MHz": 55.6}, "Ag1": {"Vzz_1e21_V_per_m2": -9.49, "asymmetry": 0.2}, "Ag2": {"Vzz_1e21_V_per_m2": 5.98, "asymmetry": 0.35}}}, "structure": {"cell": {"a": 9.858, "b": 4.063, "c": 7.111, "beta": 95.86}, "sites": [["Y", "4i", 0.3826, 0, 0.6679], ["Pd", "4i", 0.0965, 0, 0.6451], ["Ag", "2a", 0, 0, 0], ["Ag", "4i", 0.3065, 0, 0.1155]], "relaxed_in": "r²SCAN", "starting_structure": "a calculated one from the Alexandria database"}, "ground_state": {"method": "r²SCAN", "program": "our DFT code", "energy_above_hull_meV_per_atom": 30, "magnetic_order": "none"}, "notes_on_the_results": {"notes": ["By Löwdin's projections, Pd's d orbitals hold 9.38 electrons, and dxy + dx²−y² − (dxz + dyz)/2 − dz² is +0.04, with z along the axis of Vzz. These counts move charge from anions to cations, so they compare only between sites with like neighbours, and to about 0.03 electron. A positive imbalance makes Vzz more positive, but uneven p orbitals, which aren't counted, often outweigh it.", "At Y, Ag1 and Ag2, a coarser mesh of k-points may change the gradient by up to a quarter, or by 0.04 × 10²¹ V/m² where it is small."]}, "run_times": {"this_property": ["Our DFT code, r²SCAN single point with electric field gradients, 2 runs (7 atoms): 19 s (1,470 k-points) and 36 s (2,916 k-points) on 16 vCPUs (AMD EPYC).", "Our DFT code, r²SCAN single point (7 atoms, 750 k-points): 16 s on 16 vCPUs (AMD EPYC).", "Together these used 19 vCPU-minutes."]}}